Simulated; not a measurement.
{"formula": "BaMoO4", "space_group": "I4_1/a", "property": "point defect", "of": {"defect": "Ta on Mo's site"}, "method": {"name": "r²SCAN supercell at one k-point, searched from several starting structures in PBEsol, corrected for its size, and set against HSE06's band edges", "program": "VASP 6.6.1, with our DFT code for the band edges and the permittivity, and pydefect 0.10.1 for the correction", "known_error": "Twenty-four acceptors' levels were 0.26 eV from measured ones on average, and mostly too deep, and localised holes were up to 0.8 eV too deep; formation energies were 0.5 eV off for Schottky and Frenkel pairs, nearly all in halides, and a like calculation of neutral oxygen vacancies was 0.8 eV off."}, "notes": ["Charges from +3 to −1 were calculated, in a supercell of 60 atoms whose images lie 10.9 Å apart. There, at one mean-value k-point, away from Γ, VASP relaxed 18 defect structures with PBEsol, and then, with r²SCAN, the best at each charge that the defect held. A relaxation stops, often at its first step in the second functional, once it is predicted to gain under 4 meV more in the first or 8 meV in the second, and that gain is counted. One that runs out of steps may have up to 50 meV left. The size correction (after Kumagai and Oba) uses a static permittivity of 8.0 to 10.2 by axis.", "Where Ta has a partly filled d or f shell, its levels are less sure, since r²SCAN misplaces such a shell.", "The remaining notes are on the crystal's structure and ground state.", "In a wide-gap oxide of Ti, V, Nb, Ta, Mo or W, the gap in r²SCAN is typically 0 to 15% below the measured edge of absorption, by our tests."], "caution": "Some of these results are doubtful; see the notes after them.", "structure": {"origin_choice": 2, "cell": {"a": 5.616, "c": 12.758}, "sites": [["Ba", "4a", 0, 0.25, 0.125], ["Mo", "4b", 0, 0.25, 0.625], ["O", "16f", 0.1208, 0.0177, 0.7025]], "relaxed_in": "r²SCAN", "starting_structure": "a measured one from the Crystallography Open Database"}, "values": {"host_band_gap_eV": 5.58, "stable_charges": [1, 0, -1], "further_charges_may_be_stable": true, "transition_levels": [{"charges": "+1/0", "above_valence_band_eV": null, "below_conduction_band_eV": null}, {"charges": "0/-1", "above_valence_band_eV": 1.8, "below_conduction_band_eV": 3.79, "kind": "hole localised at the defect"}], "formation_energy_with_fermi_level_at_valence_band_top_eV": {"+1": 1.05, "0": 2.25, "-1": 4.04}, "formation_energy_with_fermi_level_in_mid_gap_eV": 1.25, "growth_for_these_energies": {"favours_the_defect": "most", "chemical_potentials_from_elements_at_0_K_eV": {"Ta": -8.61, "Mo": -6.44}, "in_equilibrium_with": ["O₂ gas at 1000 K and 1 bar", "solid BaTa₂O₆ (structure by analogy)", "solid Ba₅Ta₄O₁₅ from the Materials Project"]}, "unpaired_electrons": {"+1": 0, "0": 1, "-1": 0}, "capture_of_a_carrier": {"charge_before": 0, "captures": "electron", "zero_phonon_line_eV": 3.79, "relaxation_energy_eV": 1.02, "mean_phonon_energy_meV": 51, "huang_rhys_factor": 20.1, "classical_barrier_to_nonradiative_capture_eV": 1.87, "emission_peak_if_radiative_eV": 2.76, "emission_width_at_300_K_eV": 0.62}}, "ground_state": {"method": "r²SCAN", "program": "our DFT code", "energy_above_hull_meV_per_atom": 0, "magnetic_order": "none"}, "notes_on_the_results": {"notes": ["Aligned by the mean electrostatic potential, HSE06's valence-band top lies 0.71 eV below r²SCAN's, and its conduction-band bottom 0.38 eV above r²SCAN's, whose gap is 4.49 eV with the supercell's settings. Unless it is said below, a deep level stays put while those edges move, so its depth changes by that edge's shift.", "The level (+1/0) isn't settled, since if the localised hole comes out too deep, it comes out too near the valence band. The crossing (+1/−1) doesn't depend on that, and lies 1.50 eV above the valence-band top. At the level (0/−1) the hole is localised on a single O (one with 2 Ba and 1 Ta neighbours). Its energy is taken from the orbital that it empties, in the distorted cell with that orbital filled, since r²SCAN would spread it out, and moves with the valence-band top from r²SCAN to HSE06.", "At a charge of −1, it has 4 O at 1.86 Å, where Mo had 4 O at 1.77 Å. At a charge of +1, it has 5 O at 1.80 to 2.03 Å, where Mo had 4 O at 1.77 Å, and lies 0.8 Å off the site, and one O atom has moved 1.5 Å off its site. At a charge of +2, with one unpaired electron and 72% of the atoms' spin on two O, it has 5 O at 1.78 to 2.09 Å, where Mo had 4 O at 1.77 Å, and lies 0.9 Å off the site, and one O atom has moved 1.5 Å off its site. At a charge of 0 the defect has the localised hole. 66% of its orbital is on one O, with 20% on another O nearby. The first O's bond to Ta, of 1.86 Å, lengthens by 0.07 Å, and its 2 bonds to Ba, of 2.66 Å, lengthen by 0.13 Å. Farther out, one O at 3.25 Å moves most, by 0.28 Å inwards.", "At a charge of 0 the defect can capture an electron from the conduction-band bottom, which frees 3.79 eV. The atoms then move, by 4.1 amu^½ Å in mass-weighted distance, and give 1.02 eV to phonons, so the emission peaks at 2.76 eV. Of that relaxation, 0.41 eV is the correction for the cell's size, mostly for the ions' polarisation beyond it. The motion and its forces are only those within the cell. By the forces that set off that motion, the phonons' mean energy is 51 meV, and so the Huang–Rhys factor is 20. That makes the band 0.54 eV wide at half its height in the cold, and 0.62 eV at 300 K. The two states' parabolas cross 1.9 eV up, which is the classical barrier to capture without light. Any error in HSE06's gap passes into these energies. Stiff modes rule the phonons' mean energy, so the Huang–Rhys factor is a lower bound. The electron is taken from its band's edge, though by this method it first traps itself in this crystal, by 0.88 eV, which would lower the zero-phonon line by as much. In our tests in GaN, this method's emission peaks were 0.15 to 0.9 eV too low.", "At a charge of +2 the last hole lies on the host, is repelled by the defect, and is bound by less than the valence-band top moves from r²SCAN to HSE06, so that charge isn't counted. By this method a hole also traps itself in the perfect crystal, by 0.67 eV, so no more than the rest of its depth binds it to the defect. Whether a charge more positive than +1 is stable isn't known, since that turns on an energy that this method can't give.", "These numbers aren't settled, and are only for information. With the Fermi level at the valence-band top, the formation energy came out at 0.35 eV at a charge of +2. Counted from the valence-band top, the runs put the level (+2/+1) at 0.70 eV and the level (+1/0) at 1.20 eV.", "O₂ is taken as no richer than at 1000 K and 1 bar, and all else is at 0 K. With the Fermi level less than 1.54 eV below the conduction-band bottom its energy is below zero, so it would form until it had pushed the Fermi level back.", "The charge 0 is stable by only 0.30 eV, which is within this method's error, so it may not be stable at all. This Ta has no valence electron left to give once the defect's charge is −1, so at +1 the further holes are on the host's atoms, some of which may have formed a new bond. Only the nearest neighbours are listed, so longer bonds may be left out. In such a compound of Mo, HSE06's gap may be too wide as well as too narrow, and the levels' depths err with it. The edges' error also passes into the formation energies of charged states, and of those with a shallow or localised carrier.", "The remaining notes are on the crystal's structure and ground state.", "Learned potentials relaxed some other structures of this formula and put them higher, and DFT didn't calculate them, so one may still be lower."]}, "run_times": {"this_property": ["Our DFT code, r²SCAN single point (12 atoms, 4×4×4 k-mesh): 4 s on 4 vCPUs (AMD EPYC).", "Our DFT code, HSE06 single point with band energies (12 atoms, 32 k-points, bands at 1 k-point): 16 s on 16 vCPUs (AMD EPYC).", "Our DFT code, r²SCAN single point with band energies (12 atoms, 5×5×5 k-mesh, bands at 4 k-points): 7 s on 4 vCPUs (Intel Xeon).", "Our DFT code, r²SCAN DFPT Γ-point phonons, permittivity and Born charges with their ground state (12 atoms, 4×4×4 k-mesh, 4×4×4 k-mesh for the density and further k-points of its own for the field's response): 12 s on 16 vCPUs (AMD EPYC).", "pydefect, finite-size charge corrections, 24 runs: 2 to 3 s each on 4 vCPUs, summing to 56 s.", "Its runs, timed or not, include those on the perfect crystal, and any on an element, but not those behind its hull of competing phases."]}}